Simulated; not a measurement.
{"formula": "Cr2Rh3Pt3", "space_group": "Pmmm", "property": "altermagnetism and spin splitting", "method": {"name": "r²SCAN", "program": "dft", "known_error": "Its classing of a given order agreed with a second analysis for all 137 antiferromagnets in our tests, so it is as sure as the calculated order and structure."}, "notes": ["The values leave out spin–orbit coupling.", "The remaining notes are on the crystal's structure and ground state.", "r²SCAN puts the magnetic metals Cr, Fe and Co too low in energy beside many of their compounds, so one that has been made can seem unstable, most of all where that element is among its competing phases.", "r²SCAN can give a metal moments that are too large, or that the real one lacks, and can choose the wrong order."], "structure": {"cell": {"a": 3.841, "b": 3.852, "c": 7.68}, "sites": [["Cr", "2q", 0, 0, 0.246], ["Rh", "1b", 0.5, 0, 0], ["Rh", "1d", 0.5, 0, 0.5], ["Rh", "1e", 0, 0.5, 0], ["Pt", "1g", 0, 0.5, 0.5], ["Pt", "2t", 0.5, 0.5, 0.2472]], "relaxed_in": "r²SCAN", "starting_structure": "a calculated one from the Alexandria database"}, "values": {"is_altermagnet": false, "largest_spin_moment_within_a_sphere_μB": 3.01}, "ground_state": {"method": "r²SCAN", "program": "dft", "energy_above_hull_meV_per_atom": 10, "magnetic_order": "antiferromagnetic"}, "notes_on_the_results": {"notes": ["In the calculated order, spins are opposed in all of the Cr–Cr pairs at 3.78 Å and in all at 3.85 Å. The real crystal's pattern can be another.", "It isn't an altermagnet, since a translation takes one spin's atoms to the other's, which makes the two spins' bands the same at every k-point. None of the orders that were searched is one."]}}